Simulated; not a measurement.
{"formula": "CsBrF2", "space_group": "R-3m", "property": "relaxed structure and formation energy", "method": {"name": "r²SCAN", "program": "dft", "known_error": "On oxides and halides in our tests, it missed measured formation enthalpies by 0.07 eV per atom and volumes by 1% on average. Its competing phases and elements may have used any of our builds. Put on one zero, their energies agreed within 0.13 meV per atom in nine of ten, but about one magnetic run in fifty ended in another state."}, "notes": ["The hull is built from a list of measured and predicted phases of these elements, in the same method. Most of those were relaxed by a learned potential and then loosely by DFT, which in a few left the potential's cell as it was.", "The formation energy is relative to bcc Cs, solid Br₂ and F₂ molecules.", "The gap of a halide in r²SCAN is typically 25 to 35% too narrow, by our tests."], "structure": {"cell": {"a": 4.982, "c": 17.301}, "sites": [["Cs", "3a", 0, 0, 0], ["Br", "3b", 0, 0, 0.5], ["F", "6c", 0, 0, 0.3859]], "relaxed_in": "r²SCAN", "before_relaxation": {"source": "a calculated one from the Open Quantum Materials Database", "space_group": "R-3m", "cell": {"a": 4.629, "c": 18.576}, "sites": [["Cs", "3a", 0, 0, 0], ["Br", "3b", 0, 0, 0.5], ["F", "6c", 0, 0, 0.3932]]}}, "values": {"formation_energy_eV_per_atom": -1.888, "energy_above_hull_meV_per_atom": 10, "cohesive_energy_eV_per_atom": 2.83, "band_gap_eV": 3.71, "gap_is_direct": false, "least_direct_gap_eV": 3.82, "density_g_per_cm3": 3.36, "volume_Å3_per_atom": 30.98, "magnetic_order": "none", "dimensions_of_bonding": 3, "is_polar": false, "nearest_neighbours_Å": {"Br–F": 1.97, "Cs–F": 3.02}, "neighbours": {"Cs": "6 F at 3.02 Å", "Br": "2 F at 1.97 Å (180° apart)", "F": "1 Br at 1.97 Å and 3 Cs at 3.02 Å"}, "lowest_mixture_of_other_formulas": [{"formula": "CsBrF4", "space_group": "Immm", "share_of_atoms": 0.5, "formation_energy_eV_per_atom": -1.752, "structure_is_from": "the Materials Project"}, {"formula": "CsBrF", "space_group": "I4/mmm", "share_of_atoms": 0.5, "formation_energy_eV_per_atom": -1.969, "structure_is_from": "the Materials Project"}], "energy_above_that_mixture_meV_per_atom": -27}, "notes_on_the_results": {"notes": ["DFT reaches this structure both by itself and after a learned potential has taken the relaxation's first steps. No distortion of lower symmetry was looked for, except any that an order of spins or orbitals brings, so the crystal may be unstable against one.", "The crystal lies 10 meV per atom above another structure of this formula, one from our own calculations in space group R-3m too but with its atoms arranged differently. That structure has a formation energy of −1.898 eV per atom and 23.6 Å³ per atom, and is listed with 4 atoms in its primitive cell. On its own mesh of k-points, that structure's gap is 3.7 eV in r²SCAN.", "No moments survive from a start with parallel spins.", "The band gap is indirect, from Γ to the zone-boundary point k = (0, 0, 1.5). The least direct gap lies at the zone-boundary point k = (0, 0, 1.5). Here k is in the reciprocal axes of the conventional cell."]}, "run_times": {"relaxation_and_ground_state": ["The learned potential PET-MAD, first guess at the structure, which DFT may not use (4 atoms): 13 s on 4 vCPUs (AMD EPYC).", "r²SCAN single point, 3 runs (4 atoms): from 3 s to 8 s (both of those: 108 k-points, spin-polarised) on 4 vCPUs, summing to 18 s.", "r²SCAN relaxation, 3 runs (4 atoms): from 6 s (4×4×4 k-mesh, 2 steps) to 11 s (108 k-points, 5 steps) on 4 vCPUs (Intel Xeon), summing to 25 s.", "r²SCAN single point with band energies, 3 runs (4 atoms, 108 k-points): from 6 s (bands at 14 k-points) to 8 s (bands at 68 k-points) on 4 vCPUs (Intel Xeon), summing to 20 s.", "Together these used 5.1 vCPU-minutes."]}}